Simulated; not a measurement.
{"formula": "Cd4SeS3", "space_group": "R3m", "property": "point defect", "of": {"defect": "Nd on Cd's site", "site": ["Cd", "3a", 0, 0, 0.4964]}, "method": {"name": "HSE06 supercell at one k-point, with the atoms held where r²SCAN+rVV10 left them after a search in PBEsol, and corrected for its size, with the 4f electrons of Nd held in the core, as many as Nd³⁺ has", "program": "VASP 6.6.1, with our DFT code for the band gap and the permittivities, and pydefect 0.10.1 for the correction", "known_error": "This sort of defect wasn't checked systematically, but donors' levels deeper than 0.1 eV were 0.3 eV from measured ones on average, and anion vacancies' 0.5 eV; any level at which the 4f shell of Nd gains or loses an electron is missing, and so is any charge that needs one."}, "notes": ["Only the nearest neighbours are listed, so longer bonds may be left out.", "A shallow level's depth isn't the hybrid's own, since the model takes its mass and permittivity from the study in r²SCAN.", "The remaining notes are on the crystal's structure and ground state.", "The gap in r²SCAN+rVV10 is typically 20 to 30% too narrow, by our tests."], "caution": "Some of these results are doubtful; see the notes after them.", "structure": {"cell": {"a": 4.179, "c": 40.993}, "sites": [["Cd", "3a", 0, 0, 0], ["Cd", "3a", 0, 0, 0.2447], ["Cd", "3a", 0, 0, 0.4964], ["Cd", "3a", 0, 0, 0.7481], ["Se", "3a", 0, 0, 0.3091], ["S", "3a", 0, 0, 0.0617], ["S", "3a", 0, 0, 0.5582], ["S", "3a", 0, 0, 0.8099]], "relaxed_in": "r²SCAN+rVV10", "starting_structure": "a calculated one from the Alexandria database"}, "values": {"host_band_gap_eV": 1.71, "stable_charges": [1, 0], "transition_levels": [{"charges": "+1/0", "above_valence_band_eV": 1.69, "below_conduction_band_eV": 0.02, "kind": "shallow donor"}]}, "ground_state": {"method": "r²SCAN+rVV10", "program": "our DFT code", "energy_above_hull_meV_per_atom": 7, "magnetic_order": "none"}, "notes_on_the_results": {"notes": ["Charges from +1 to −1 were calculated, in a supercell of 56 atoms whose images lie 11.1 Å apart. There, at one mean-value k-point, away from Γ, VASP relaxed ten defect structures with PBEsol, and then, with r²SCAN+rVV10, the best at each charge that the defect held. A relaxation stops, often at its first step in the second functional, once it is predicted to gain under 4 meV more in the first or 8 meV in the second, and that gain is counted. One that runs out of steps may have up to 50 meV left. The size correction (after Kumagai and Oba) uses a static permittivity of 9.2. Of three sites it is on the one that is lowest at a charge of +1, by 0.01 and 0.34 eV in PBEsol. Its other charges were started only there, and on another site its levels may differ. Of the four sites that Cd has, only three were calculated.", "VASP then ran HSE06 on two of the defect's structures and on the perfect cell, with the atoms held. Those are the states that were stable in r²SCAN or might become so, and the hybrid hasn't tested any other charge. The valence-band top is the perfect cell's highest level, moved by r²SCAN's step from its k-point to the true top, and the gap of 1.7 eV is HSE06's by our DFT code.", "As the Fermi level rises through the gap, the defect's charge goes from +1 to 0. (+1/0) is shallow: no deeper state of its electron was found, and a hydrogen-like model with a calculated band mass of 0.15 free-electron masses binds it by roughly 0.024 eV. No negative state was found to be stable in the gap.", "Counting from the valence-band top, the study from r²SCAN+rVV10's energies, in the same gap, has (+1/0) shallow, about 0.024 eV from the conduction-band bottom by a hydrogen-like model.", "At a charge of +1, it has 4 S at 2.69 Å, where Cd had 4 S at 2.54 Å.", "In HSE06 some of the charge is in a band at a charge of 0, so that state is left out.", "The 4f electrons of Nd are held in the core, so any band edge, level or trapping that they would bring is left out. At a charge of −1 the extra electrons spread widely from each of the search's usual starting structures that settled in PBEsol, whose conduction band lies too low. So four distorted starting structures were relaxed again at a k-point where that band lies 0.64 eV higher. None gave a settled structure with those electrons localised in the gap. A DX centre isn't ruled out.", "These further numbers aren't settled. A state at a charge of 0 isn't counted, since some of the charge is in a band. If it is counted, then by HSE06's own states, at +1 and 0, (+1/0) lies 0.81 eV inside the conduction band. The energy of so spread an electron depends on the cell. At its one k-point, the perfect crystal's lowest empty level lies 1.08 eV above the conduction-band bottom, and the electron gains up to 0.09 eV by exchange with itself.", "The remaining notes are on the crystal's structure and ground state.", "Another structure of this formula, one from Alexandria in space group Pmn2_1, lies 5 meV per atom below the crystal."]}, "run_times": {"this_property": ["Our DFT code, r²SCAN single point, 2 runs (8 atoms): 6 s (64 k-points) and 13 s (196 k-points) on 4 vCPUs (AMD EPYC).", "Our DFT code, r²SCAN single point with band energies, 3 runs (8 atoms): from 8 s (64 k-points, bands at 7 k-points) to 15 s (64 k-points, bands at 41 k-points) on 4 vCPUs (AMD EPYC), summing to 33 s.", "Our DFT code, HSE06 single point (8 atoms, 100 k-points): 40 s on 16 vCPUs (AMD EPYC).", "Our DFT code, r²SCAN DFPT Γ-point phonons, permittivity and Born charges with their ground state (8 atoms, 128 k-points, 432-point k-mesh for the density and further k-points of its own for the field's response): 83 s on 16 vCPUs (AMD EPYC).", "pydefect, finite-size charge corrections, 10 runs: 2 to 3 s each on 4 vCPUs, summing to 21 s.", "Its runs, timed or not, include those on the perfect crystal, and the semilocal search for the defect's structures."]}}